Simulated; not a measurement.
{"formula": "Na2CeThTe4", "space_group": "P2/m", "property": "orbital make-up of the electronic states", "method": {"name": "r²SCAN+rVV10, with Löwdin's projections of the states", "program": "our DFT code", "known_error": "In our tests on 61 crystals, our DFT code and VASP agreed within 0.05 eV on a centre and 1 point on a share nine times in ten, but another choice of orbitals often changes a share by 10 to 60% of itself, and typically moves a centre by 0.1 eV, or by 0.3 for an early metal's d and 0.7 for a metal's p."}, "notes": ["Our DFT code projects the states on free atoms' orbitals, made orthogonal by Löwdin's method, and our own script averages over energy, so counts and shares are approximate.", "A shell's centre is the mean energy of the middle 80% of its filled states, over all its element's atoms, and its marks are the means around their 10% and 90% points. Its count includes its share of the bonds, so a formally empty shell has one too.", "Energies are from the Fermi level, and states are counted down to −12 eV, or −17 for Ce 5d, Th 6d, Te 5s and Te 5p. A shell may have gaps between its marks, so its centre is a mean and needn't be a level. Weight in a distant band can pull a mark far out, and the centre too.", "Densities of states are of both spins, and are converged to about 5%, except beside narrow peaks and in dips. Those at the Fermi level are averaged over about 0.1 eV, so beside a steep edge they take in its tail.", "The rest of the states lies in shells that aren't named, such as most elements' outer s, or in no orbital, as between the atoms. Most metals' empty p shells aren't projected on, so their neighbours' counts and shares take in part of that weight.", "The d shells of Ce and Th are wide enough to take in part of the neighbours' states, so their weight in the filled states and at the Fermi level can be too high.", "The f shell of Th is empty in the free atom, so its count is mixed in from other states, and its weight in the filled states and at the Fermi level depends much on the projection.", "The remaining notes are on the crystal's structure and ground state.", "r²SCAN leaves the 4f electron of trivalent Ce at the Fermi level, which can make an insulator a metal. A partly filled 4f shell has several states in r²SCAN, and a calculation can end in one that is up to 0.1 eV per atom above the lowest.", "r²SCAN+rVV10 can give a metal moments that are too large, or that the real one lacks, and can choose the wrong order."], "caution": "The crystal's structure or ground state is in some doubt; see the notes after the results.", "values": {"filled_shells": {"Ce 5d": {"electrons_per_atom": 1.9, "centre_eV": null, "lower_mark_eV": null, "upper_mark_eV": -1.0}, "Ce 4f": {"electrons_per_atom": 1.3, "centre_eV": -0.87, "lower_mark_eV": -2.2, "upper_mark_eV": -0.4}, "Th 6d": {"electrons_per_atom": 2.6, "centre_eV": null, "lower_mark_eV": null, "upper_mark_eV": -0.2}, "Th 5f": {"electrons_per_atom": 0.5, "centre_eV": -2.85, "lower_mark_eV": -4.9, "upper_mark_eV": -1.2}, "Te 5s": {"electrons_per_atom": 1.7, "centre_eV": -11.84, "lower_mark_eV": -12.2, "upper_mark_eV": -11.2}, "Te 5p": {"electrons_per_atom": 4.7, "centre_eV": -3.45, "lower_mark_eV": -4.6, "upper_mark_eV": -2.5}}, "states_at_the_fermi_level_per_eV_per_atom": 0.69, "mean_states_per_eV_per_atom_in_ranges_from_the_fermi_level": {"−1.5 to 0 eV": 0.17, "−0.3 to 0 eV": 0.37, "0 to 0.3 eV": 1.24, "0 to 1.5 eV": 2.25}, "shares_at_the_fermi_level_percent": {"Ce 4f": 35, "Th 6d": 32, "Ce 5d": 15, "Te 5p": 6, "Th 5f": 6, "the rest": 5}, "states_at_the_fermi_level_per_eV_per_atom_of_its_element": {"Ce 5d": 0.85, "Ce 4f": 1.94, "Th 6d": 1.73, "Th 5f": 0.32, "Te 5s": 0.004, "Te 5p": 0.085}}, "structure": {"cell": {"a": 7.804, "b": 4.464, "c": 7.927, "beta": 108.81}, "sites": [["Na", "1a", 0, 0, 0], ["Na", "1e", 0.5, 0.5, 0], ["Ce", "1f", 0, 0.5, 0.5], ["Th", "1g", 0.5, 0, 0.5], ["Te", "2m", 0.2543, 0, 0.7476], ["Te", "2n", 0.2543, 0.5, 0.2524]], "relaxed_in": "r²SCAN+rVV10", "starting_structure": "a calculated one from the Alexandria database"}, "ground_state": {"method": "r²SCAN+rVV10", "program": "our DFT code", "energy_above_hull_meV_per_atom": 26, "magnetic_order": "ferromagnetic", "kind_of_order_is_decided_in_this_method": false}, "notes_on_the_results": {"notes": ["Part of Ce 5d lies far down, among the s bands, which pull its lower mark down to −9.6 eV, and can pull its centre too, which comes out at −3.76 eV, so neither is given as a value.", "Part of Th 6d lies far down, among the s bands, which pull its lower mark down to −9.5 eV, and can pull its centre too, which comes out at −3.74 eV, so neither is given as a value.", "Within 1.5 eV of the Fermi level the density of states, per eV and atom and averaged over about 0.1 eV, is highest (4.83) at +1.15 eV. It stays above half of that from +0.93 to +1.43 eV. Unaveraged, it is under 0.002, as in a gap or a very light band, from about −2.03 to −0.88 eV.", "These states are calculated without spin–orbit coupling, which would split Ce 4f, Te 5p, Th 5f and Th 6d.", "The remaining notes are on the crystal's structure and ground state.", "The magnetic order is undecided, since the states that were compared may fill their orbitals differently."]}, "run_times": {"this_property": ["Our DFT code, r²SCAN+rVV10 single point with density of states (8 atoms, 200 k-points, 1,215-point k-mesh for the density of states, spin-polarised): 2.8 min on 16 vCPUs (Intel Xeon)."]}}